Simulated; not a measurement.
{"material": "ScSb on α-Ga₂O₃(0001)", "family": "contacts to zinc oxide and gallium oxide", "design": {"semiconductor": "alpha-Ga2O3", "face": "(0001)", "contact": "ScSb"}, "name": "ScSb on α-Ga₂O₃(0001)", "semiconductor": "alpha-Ga2O3", "semiconductor_face": "(0001)", "contact": "ScSb", "contact_structure": "relaxed from COD 1527139", "contact_space_group": "Fm-3m", "spin": "none, so any magnetic order is left out", "terminating_element": null, "segregated_element": null, "method": "Periodic cells of alternating semiconductor and contact, each with two interfaces and its own orientation of the contact, which takes the strain. The learned potential PET-MAD chose each cell's endings and arrangement. Our DFT code then relaxed all but the semiconductor's middle in r²SCAN (PAW, 480 eV). A barrier joins r²SCAN's Fermi level to the bulk's HSE06 band edges through the electrostatic potential in that middle, with spin–orbit coupling in the valence edge. It and the interface energy are means of the cell's two interfaces. The interface energy is against the bulk semiconductor and the strained contact, whose strain energy is the learned potential's, at the chemical potentials given, which are in the middle of any range that is left free, and against the pure element for any added atoms. That with no reservoir has each cell at the potentials that favour it least, of those that the two crystals allow. A relaxation has settled once its forces are under 0.12 eV/Å and the next step promises under 0.03 eV, or once they are under 0.35 eV/Å and two steps have gained under 0.03 eV.", "check_against_measurements": {"summary": "This method failed its comparison with measurements on such contacts. Against published electron barriers of 28 contacts on ZnO and β-Ga₂O₃, it was 0.57 eV off (root mean square), and 0.28 eV too low on average. The difference between two contacts was 0.75 eV off, which is worse than the 0.25 eV of predicting none, as it makes barriers vary with the metal far more than measured ones do. Compounds and interface energies are unchecked. That comparison came before the search was made to favour stoichiometric faces, and a rerun of most of its cases was still worse than predicting none. The calculated gaps of ZnO and β-Ga₂O₃ are only 2.50 and 4.19 eV, against a measured 3.35 (as quoted in Allen's thesis, University of Canterbury, 2008) and 4.88 (as quoted by Mock et al., Physical Review B 96, 245205, 2017), so hole barriers are probably too low. So these values are this method's, and aren't known to be a real contact's.", "properties": {}}, "notes": ["every interface is clean and at 0 K; the search lets the outer 3 to 4 Å of each crystal mix, which for a reactive metal can take up most or all of the contact, as that may be only 11 Å thick", "the search is short and can miss the lowest arrangement, and the barriers have no image lowering or band bending", "the k-mesh is shifted to leave out the zone's centre, so states at a band's very edge aren't sampled; a negative barrier means that the Fermi level lies in the band, and its size is rough", "VASP supplied the band edges' small steps from the k-mesh to the true extrema, and the spin–orbit shift", "in choosing the cells, any more or less O than a stoichiometric face has was priced at whichever end of the semiconductor's range of chemical potentials favours it least"], "caution": "Some of these results are doubtful; see the notes after them.", "electron_barrier_eV": 0.04, "hole_barrier_eV": 4.58, "hse06_band_gap_eV": 4.62, "interface_energy_J_per_m2": -3.22, "interface_energy_with_no_reservoir_J_per_m2": -0.3, "values_are": "means over the cells", "cells_without_a_result": 0, "barrier_standard_error_eV": 0.96, "barrier_standard_error_is": "from the difference between a cell's two interfaces", "chemical_potentials_against_the_elements_eV": {"Ga": -2.59, "O": -1.72, "Sc": -1.14, "Sb": -1.14}, "cells": [{"contact_face": "(111)", "contact_strains_percent": [3.8, 3.8], "area_angstrom2": 64.5, "formula": "Ga54O90Sb16Sc23", "electron_barrier_eV": 0.04, "hole_barrier_eV": 4.58, "interface_energy_J_per_m2": -3.22, "rough_electron_barriers_at_the_semiconductors_upper_and_lower_faces_from_the_field_in_its_middle_eV": [-0.91, 1.0], "k_mesh": [4, 4, 1], "largest_force_eV_per_angstrom": 0.095, "relaxation_settled": true, "thickest_mixed_layer_angstrom": 0.0, "contact_atoms": 39, "contact_atoms_over_3.6_angstrom_from_the_semiconductors": 20, "structure_from_the_learned_potential": {"lattice_angstrom": [[0.0, 8.633, 0.0], [-7.476, -4.317, 0.0], [-2.587, -3.16, 36.661]], "species": ["Sb", "Sb", "Sb", "Sb", "Sc", "Sc", "Sc", "Sc", "Sc", "O", "O", "O", "O", "O", "O", "O", "O", "O", "Ga", "Ga", "Ga", "Ga", "Ga", "Ga", "O", "O", "O", "O", "O", "O", "O", "O", "O", "Ga", "Ga", "Ga", "Ga", "Ga", "Ga", "O", "O", "O", "O", "O", "O", "O", "O", "O", "Ga", "Ga", "Ga", "Ga", "Ga", "Ga", "O", "O", "O", "O", "O", "O", "O", "O", "O", "Ga", "Ga", "Ga", "Ga", "Ga", "Ga", "O", "O", "O", "O", "O", "O", "O", "O", "O", "Ga", "Ga", "Ga", "Ga", "Ga", "Ga", "O", "O", "O", "O", "O", "O", "O", "O", "O", "Ga", "Ga", "Ga", "Ga", "Ga", "Ga", "O", "O", "O", "O", "O", "O", "O", "O", "O", "Ga", "Ga", "Ga", "Ga", "Ga", "Ga", "O", "O", "O", "O", "O", "O", "O", "O", "O", "Ga", "Ga", "Ga", "Ga", "Ga", "Ga", "O", "O", "O", "O", "O", "O", "O", "O", "O", "Ga", "Ga", "Ga", "Ga", "Ga", "Ga", "O", "O", "O", "O", "O", "O", "O", "O", "Sc", "O", "Sc", "Sc", "Sc", "Sc", "Sc", "Sb", "Sb", "Sb", "Sb", "Sc", "Sc", "Sc", "Sc", "Sb", "Sb", "Sb", "Sb", "Sc", "Sc", "Sc", "Sc", "Sb", "Sb", "Sb", "Sb", "Sc", "Sc", "Sc", "Sc"], "cartesian_positions_angstrom": [[-2.475, -1.404, -14.43], [-6.233, 0.72, -14.412], [-6.217, -3.548, -14.385], [-2.458, 2.925, -14.416], [-4.97, 2.879, -12.792], [-7.476, -1.433, -12.534], [-2.731, 5.09, -12.187], [-4.214, -0.174, -12.184], [-0.52, 8.067, -12.161], [-4.163, 1.642, -11.332], [-4.314, 4.201, -11.324], [-6.449, 2.789, -11.322], [-3.947, -1.903, -11.313], [-1.355, 6.168, -11.313], [-2.165, 0.047, -11.302], [-6.919, -2.905, -11.252], [-6.484, -0.227, -11.256], [-1.53, 3.113, -11.238], [-7.288, 1.297, -10.399], [-5.195, -2.968, -10.397], [-2.466, 1.662, -10.391], [-4.982, 2.879, -9.853], [-2.489, 7.197, -9.782], [-0.005, 2.874, -9.756], [-5.921, 1.442, -9.009], [-5.756, 4.41, -9.006], [-3.271, 2.782, -9.006], [-5.74, -1.61, -9.002], [-0.718, 4.469, -8.998], [-1.016, 1.455, -8.994], [-3.298, 0.111, -8.984], [-3.429, 5.724, -8.989], [-0.744, 7.118, -8.988], [-4.984, -0.021, -8.124], [-2.474, 4.33, -8.124], [-0.017, 0.009, -8.121], [-4.958, 5.745, -7.546], [-0.004, 5.785, -7.546], [-2.514, 1.421, -7.542], [-6.5, 0.0, -6.768], [-1.732, 3.006, -6.769], [-6.718, -3.005, -6.766], [-6.709, 3.013, -6.741], [-4.003, 4.306, -6.741], [-4.237, 1.315, -6.738], [-1.727, 5.63, -6.736], [-4.227, -1.318, -6.737], [-1.519, 0.004, -6.733], [0.001, 2.877, -5.902], [-2.492, -1.44, -5.889], [-4.984, 2.878, -5.888], [-4.985, -0.0, -5.293], [-7.477, -4.316, -5.291], [-2.491, 4.315, -5.293], [-3.248, -0.127, -4.495], [-0.759, 1.571, -4.502], [-3.468, 2.874, -4.496], [-5.739, 4.192, -4.496], [-3.251, 5.883, -4.495], [-5.964, -1.443, -4.502], [-0.751, 4.188, -4.503], [-5.745, 1.567, -4.496], [-0.977, 7.192, -4.494], [-2.492, 1.439, -3.657], [-4.984, -2.878, -3.657], [0.0, 5.755, -3.657], [0.0, 2.878, -3.064], [-2.492, -1.439, -3.064], [-4.984, 2.878, -3.064], [-6.72, 0.128, -2.24], [-1.736, 2.75, -2.24], [-6.498, -2.878, -2.24], [-1.736, 0.128, -2.24], [-4.228, -1.567, -2.24], [-1.513, 5.755, -2.24], [-4.228, 4.445, -2.24], [-6.72, 2.75, -2.24], [-4.005, 1.439, -2.24], [-4.984, 0.0, -1.417], [-7.476, -4.316, -1.417], [-2.492, 4.316, -1.417], [-2.492, 1.439, -0.823], [-4.984, 5.755, -0.823], [-7.476, 1.439, -0.823], [-0.757, 1.311, 0.0], [-5.741, -1.311, 0.0], [-0.979, 4.316, 0.0], [-3.249, 5.627, 0.0], [-0.757, 7.322, 0.0], [-3.471, 0.0, 0.0], [-5.741, 1.311, 0.0], [-3.249, 3.006, 0.0], [-5.963, 4.316, 0.0], [0.0, 2.878, 0.823], [-2.492, -1.439, 0.823], [-4.984, 2.878, 0.823], [-4.984, 0.0, 1.417], [-7.476, -4.316, 1.417], [-2.492, 4.316, 1.417], [-4.228, 1.567, 2.24], [-6.72, -0.128, 2.24], [-4.005, -1.439, 2.24], [-6.72, -2.75, 2.24], [-1.736, -0.128, 2.24], [-6.498, 2.878, 2.24], [-1.736, 5.884, 2.24], [-4.228, 4.188, 2.24], [-1.513, 2.878, 2.24], [-2.492, 1.439, 3.064], [-4.984, -2.878, 3.064], [0.0, 5.755, 3.064], [0.0, 2.878, 3.657], [-2.492, -1.439, 3.657], [-4.984, 2.878, 3.657], [-5.735, -1.551, 4.56], [-3.24, 0.134, 4.524], [-5.976, 1.438, 4.52], [-0.786, 7.062, 4.518], [-5.698, 4.447, 4.521], [-0.98, 1.468, 4.561], [-3.273, 2.766, 4.557], [-0.751, 4.434, 4.582], [-3.44, 5.761, 4.59], [-4.972, 0.029, 5.287], [-7.456, -4.33, 5.268], [-2.493, 4.309, 5.323], [-2.547, 1.454, 5.901], [-4.92, -2.868, 5.916], [-0.025, 5.762, 5.892], [-6.677, -3.037, 6.681], [-6.806, 2.99, 6.688], [-4.266, 1.357, 6.754], [-1.812, 3.101, 6.788], [-1.563, 0.076, 6.798], [-4.16, -1.304, 6.831], [-6.538, 0.004, 6.862], [-1.697, 5.701, 6.935], [-4.072, 4.399, 7.013], [-0.026, 2.81, 7.296], [-5.142, 2.887, 7.531], [-2.456, -1.342, 7.73], [-4.969, -0.077, 8.147], [-0.164, 0.214, 8.141], [-2.286, 4.428, 8.236], [-0.62, 1.891, 8.848], [-6.088, 3.909, 8.964], [-5.503, 1.516, 9.046], [-5.65, -1.579, 9.111], [-3.318, 0.113, 9.126], [-1.062, 7.523, 9.174], [-3.014, 5.985, 9.409], [-3.338, 3.464, 9.455], [-4.857, 5.266, 9.639], [-0.744, 4.571, 9.625], [-7.123, 2.126, 10.078], [-3.858, 1.74, 10.323], [-7.223, -1.346, 10.32], [-2.59, -0.997, 10.674], [-2.364, 4.402, 11.18], [-1.511, 1.749, 12.225], [-5.138, 4.019, 12.235], [-5.099, -0.262, 12.228], [-1.098, 6.319, 12.685], [-3.88, 6.247, 13.985], [-0.015, 8.54, 14.127], [-3.872, 1.898, 14.044], [-0.018, 3.939, 14.044], [-2.577, -0.254, 15.618], [-6.261, -2.38, 15.712], [-2.569, 4.082, 15.595], [-6.339, 1.908, 15.625], [-5.025, 4.018, 17.325], [-1.34, 6.22, 17.342], [-5.034, -0.186, 17.35], [-1.364, 1.923, 17.32], [-3.841, 6.225, 18.938], [-0.07, 8.386, 18.928], [-3.799, 1.92, 18.994], [-0.078, 4.064, 18.934], [-6.319, 1.911, 20.641], [-2.559, 4.099, 20.65], [-6.326, -2.413, 20.65], [-2.551, -0.28, 20.577]]}, "structure_relaxed_in_r2scan": {"lattice_angstrom": [[0.0, 8.633, 0.0], [-7.476, -4.317, 0.0], [-2.6, -3.197, 36.53]], "species": ["Sb", "Sb", "Sb", "Sb", "Sc", "Sc", "Sc", "Sc", "Sc", "O", "O", "O", "O", "O", "O", "O", "O", "O", "Ga", "Ga", "Ga", "Ga", "Ga", "Ga", "O", "O", "O", "O", "O", "O", "O", "O", "O", "Ga", "Ga", "Ga", "Ga", "Ga", "Ga", "O", "O", "O", "O", "O", "O", "O", "O", "O", "Ga", "Ga", "Ga", "Ga", "Ga", "Ga", "O", "O", "O", "O", "O", "O", "O", "O", "O", "Ga", "Ga", "Ga", "Ga", "Ga", "Ga", "O", "O", "O", "O", "O", "O", "O", "O", "O", "Ga", "Ga", "Ga", "Ga", "Ga", "Ga", "O", "O", "O", "O", "O", "O", "O", "O", "O", "Ga", "Ga", "Ga", "Ga", "Ga", "Ga", "O", "O", "O", "O", "O", "O", "O", "O", "O", "Ga", "Ga", "Ga", "Ga", "Ga", "Ga", "O", "O", "O", "O", "O", "O", "O", "O", "O", "Ga", "Ga", "Ga", "Ga", "Ga", "Ga", "O", "O", "O", "O", "O", "O", "O", "O", "O", "Ga", "Ga", "Ga", "Ga", "Ga", "Ga", "O", "O", "O", "O", "O", "O", "O", "O", "Sc", "O", "Sc", "Sc", "Sc", "Sc", "Sc", "Sb", "Sb", "Sb", "Sb", "Sc", "Sc", "Sc", "Sc", "Sb", "Sb", "Sb", "Sb", "Sc", "Sc", "Sc", "Sc", "Sb", "Sb", "Sb", "Sb", "Sc", "Sc", "Sc", "Sc"], "cartesian_positions_angstrom": [[-2.486, -1.427, -14.373], [-6.191, 0.682, -14.342], [-6.279, -3.601, -14.335], [-2.467, 2.932, -14.339], [-4.978, 2.881, -12.786], [-7.474, -1.438, -12.545], [-2.766, 5.127, -12.199], [-4.16, -0.159, -12.194], [-0.539, 8.02, -12.181], [-4.171, 1.638, -11.282], [-4.31, 4.202, -11.285], [-6.46, 2.795, -11.284], [-3.952, -1.874, -11.26], [-1.382, 6.153, -11.259], [-2.142, 0.042, -11.253], [-6.914, -2.877, -11.192], [-6.518, -0.237, -11.191], [-1.515, 3.099, -11.187], [-7.288, 1.293, -10.392], [-5.203, -2.968, -10.391], [-2.46, 1.674, -10.387], [-4.983, 2.877, -9.862], [-2.49, 7.196, -9.787], [-0.001, 2.877, -9.792], [-5.93, 1.45, -8.971], [-5.745, 4.41, -8.971], [-3.275, 2.772, -8.969], [-5.747, -1.616, -8.952], [-0.712, 4.465, -8.951], [-1.016, 1.466, -8.948], [-3.294, 0.099, -8.935], [-3.422, 5.731, -8.938], [-0.758, 7.122, -8.937], [-4.996, -0.026, -8.134], [-2.464, 4.32, -8.134], [-0.014, 0.022, -8.132], [-4.95, 5.744, -7.556], [-0.006, 5.79, -7.557], [-2.518, 1.415, -7.554], [-6.497, 0.008, -6.731], [-1.742, 3.002, -6.73], [-6.711, -3.01, -6.73], [-6.715, 3.011, -6.706], [-4.002, 4.311, -6.707], [-4.233, 1.311, -6.706], [-1.721, 5.627, -6.696], [-4.235, -1.323, -6.695], [-1.519, 0.012, -6.694], [0.001, 2.878, -5.913], [-2.492, -1.439, -5.896], [-4.984, 2.878, -5.896], [-4.985, -0.0, -5.305], [-7.477, -4.315, -5.304], [-2.49, 4.316, -5.305], [-3.252, -0.13, -4.466], [-0.754, 1.57, -4.475], [-3.469, 2.88, -4.468], [-5.743, 4.189, -4.469], [-3.246, 5.881, -4.466], [-5.966, -1.439, -4.475], [-0.755, 4.185, -4.475], [-5.74, 1.565, -4.468], [-0.978, 7.198, -4.466], [-2.492, 1.439, -3.657], [-4.984, -2.878, -3.657], [0.0, 5.755, -3.657], [0.0, 2.878, -3.064], [-2.492, -1.439, -3.064], [-4.984, 2.878, -3.064], [-6.72, 0.128, -2.24], [-1.736, 2.75, -2.24], [-6.498, -2.878, -2.24], [-1.736, 0.128, -2.24], [-4.228, -1.567, -2.24], [-1.513, 5.755, -2.24], [-4.228, 4.445, -2.24], [-6.72, 2.75, -2.24], [-4.005, 1.439, -2.24], [-4.984, 0.0, -1.417], [-7.476, -4.316, -1.417], [-2.492, 4.316, -1.417], [-2.492, 1.439, -0.823], [-4.984, 5.755, -0.823], [-7.476, 1.439, -0.823], [-0.757, 1.311, 0.0], [-5.741, -1.311, 0.0], [-0.979, 4.316, 0.0], [-3.249, 5.627, 0.0], [-0.757, 7.322, 0.0], [-3.471, 0.0, 0.0], [-5.741, 1.311, 0.0], [-3.249, 3.006, 0.0], [-5.963, 4.316, 0.0], [0.0, 2.878, 0.823], [-2.492, -1.439, 0.823], [-4.984, 2.878, 0.823], [-4.984, 0.0, 1.417], [-7.476, -4.316, 1.417], [-2.492, 4.316, 1.417], [-4.228, 1.567, 2.24], [-6.72, -0.128, 2.24], [-4.005, -1.439, 2.24], [-6.72, -2.75, 2.24], [-1.736, -0.128, 2.24], [-6.498, 2.878, 2.24], [-1.736, 5.884, 2.24], [-4.228, 4.188, 2.24], [-1.513, 2.878, 2.24], [-2.492, 1.439, 3.064], [-4.984, -2.878, 3.064], [0.0, 5.755, 3.064], [0.0, 2.878, 3.657], [-2.492, -1.439, 3.657], [-4.984, 2.878, 3.657], [-5.725, -1.541, 4.5], [-3.236, 0.141, 4.487], [-5.969, 1.432, 4.473], [-0.773, 7.067, 4.48], [-5.716, 4.452, 4.469], [-0.98, 1.454, 4.513], [-3.248, 2.764, 4.511], [-0.769, 4.45, 4.53], [-3.451, 5.76, 4.524], [-4.959, 0.034, 5.285], [-7.454, -4.33, 5.284], [-2.51, 4.314, 5.346], [-2.503, 1.477, 5.924], [-4.929, -2.851, 5.894], [-0.029, 5.76, 5.893], [-6.686, -3.018, 6.636], [-6.771, 2.989, 6.65], [-4.24, 1.385, 6.713], [-1.72, 3.098, 6.783], [-1.545, 0.049, 6.767], [-4.171, -1.285, 6.759], [-6.52, 0.022, 6.784], [-1.712, 5.718, 6.879], [-4.015, 4.366, 6.833], [0.081, 2.818, 7.44], [-5.108, 2.927, 7.541], [-2.486, -1.335, 7.758], [-4.965, -0.024, 8.104], [-0.161, 0.195, 8.136], [-2.289, 4.443, 8.195], [-0.662, 1.824, 8.886], [-6.013, 4.019, 8.884], [-5.494, 1.56, 8.992], [-5.823, -1.501, 8.932], [-3.312, 0.064, 9.038], [-1.006, 7.492, 9.166], [-3.071, 6.018, 9.266], [-3.378, 3.481, 9.364], [-4.902, 5.393, 9.705], [-0.78, 4.56, 9.561], [-7.096, 2.094, 10.121], [-3.783, 1.721, 10.273], [-7.314, -1.339, 10.356], [-2.515, -0.954, 10.684], [-2.419, 4.389, 11.088], [-1.566, 1.71, 12.226], [-5.176, 3.871, 12.188], [-5.111, -0.377, 12.12], [-1.143, 6.244, 12.667], [-3.892, 6.154, 13.972], [-0.046, 8.442, 14.058], [-3.905, 1.82, 14.013], [-0.06, 3.909, 13.986], [-2.612, -0.318, 15.59], [-6.296, -2.447, 15.647], [-2.601, 3.996, 15.563], [-6.341, 1.84, 15.613], [-5.074, 3.99, 17.25], [-1.354, 6.173, 17.258], [-5.071, -0.274, 17.271], [-1.364, 1.858, 17.25], [-3.839, 6.16, 18.893], [-0.089, 8.329, 18.885], [-3.838, 1.866, 18.914], [-0.105, 4.009, 18.874], [-6.348, 1.854, 20.54], [-2.583, 4.005, 20.54], [-6.324, -2.449, 20.541], [-2.586, -0.301, 20.462]]}}], "notes_on_the_results": {"notes": ["in cell 1 the two interfaces together hold much more O than the semiconductor's formula gives, as the search could add and remove atoms; a real contact with less O to draw on could have another barrier", "at electron barriers under 0.27 eV the Fermi level is inside r²SCAN's own conduction band, whose electrons may hold the barrier up", "a negative interface energy may mean that the two crystals gain by reacting, or may come from where a free chemical potential was put in its range. The barrier is that of the arrangements found, and another search could give a different one", "the search could add or remove atoms at the chemical potentials given, as if from a reservoir, and the interface energy includes what that gained; had the two crystals been their only source, with pure elements left over, the same cells would give −0.30 J/m², or less if those elements reacted in turn"]}, "run_times": ["structure search with the learned potential PET-MAD (183 atoms): 677 s on 16 vCPUs (AMD EPYC).", "r²SCAN relaxation in our DFT code (183 atoms): 285 s on 16 vCPUs (Intel Xeon).", "r²SCAN single point in our DFT code (183 atoms): 1,249 s on 16 vCPUs (Intel Xeon)."]}